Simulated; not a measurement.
{"formula": "BeAs2", "space_group": "C2/c", "property": "point defect", "of": {"defect": "Sn on As's site", "site": ["As", "8f", 0.2381, 0.3122, 0.2504]}, "method": {"name": "HSE06 supercell at one k-point, with the atoms held where r²SCAN left them after a search in PBEsol, and corrected for its size", "program": "VASP 6.6.1, with our DFT code for the band gap and the permittivities, and pydefect 0.10.1 for the correction", "known_error": "Only two deep acceptors' levels were checked, which were 0.06 and 0.13 eV deeper than measured."}, "notes": ["Charges from +1 to −1 were calculated, in a supercell of 48 atoms whose images lie 9.9 Å apart. There, at one mean-value k-point, away from Γ, VASP relaxed ten defect structures with PBEsol, and then, with r²SCAN, the best at each charge that the defect held. A relaxation stops, often at its first step in the second functional, once it is predicted to gain under 4 meV more in the first or 8 meV in the second, and that gain is counted. One that runs out of steps may have up to 50 meV left. The size correction (after Kumagai and Oba) uses a static permittivity of 11.5 to 12.0 by axis. Of three sites it is on the one that is lowest at a charge of −1, by 0.11 and 0.45 eV in PBEsol. Its other charges were started only there, and on another site its levels may differ. Of the five sites that As has, only three were calculated.", "Only the nearest neighbours are listed, so longer bonds may be left out."], "caution": "Some of these results are doubtful; see the notes after them.", "values": {"host_band_gap_eV": 1.01, "stable_charges": [0, -1], "transition_levels": [{"charges": "0/-1", "above_valence_band_eV": null, "below_conduction_band_eV": null}]}, "structure": {"cell": {"a": 10.694, "b": 10.692, "c": 8.369, "beta": 108.61}, "sites": [["Be", "8f", 0.0826, 0.1862, 0.0755], ["Be", "8f", 0.17, 0.4389, 0.4242], ["As", "4e", 0, 0.0746, 0.25], ["As", "4e", 0, 0.5503, 0.25], ["As", "8f", 0.0798, 0.3125, 0.5705], ["As", "8f", 0.1691, 0.0627, 0.9273], ["As", "8f", 0.2381, 0.3122, 0.2504]], "relaxed_in": "r²SCAN", "starting_structure": "a guess, made by putting other elements into another crystal's structure, and relaxing or resizing it with learned potentials"}, "ground_state": {"method": "r²SCAN", "program": "our DFT code", "energy_above_hull_meV_per_atom": 0, "magnetic_order": "none"}, "notes_on_the_results": {"notes": ["VASP then ran HSE06 on two of the defect's structures and on the perfect cell, with the atoms held. Those are the states that were stable in r²SCAN or might become so, and the hybrid hasn't tested any other charge. The valence-band top is the perfect cell's highest level, moved by r²SCAN's step from its k-point to the true top, and the gap of 1.0 eV is HSE06's by our DFT code.", "A carrier is widely spread in the hybrid. In so small a cell its exchange with itself and the size correction then make its level too deep, so that isn't settled. In our tests such acceptors came out 0.15 to 0.35 eV deeper than measured.", "As the Fermi level rises through the gap, the defect's charge goes from 0 to −1. (0/−1) isn't settled, and came out 0.22 eV above the valence-band top and 0.80 eV below the conduction-band bottom. No positive state was found to be stable in the gap.", "Counting from the valence-band top, the study from r²SCAN's energies, in the same gap, has (0/−1) shallow, about 0.029 eV from the valence-band top by a hydrogen-like model.", "At a charge of −1, it has 2 Be at 2.41 Å and 2 As at 2.59 Å, where As had 2 Be at 2.27 Å and 2 As at 2.44 Å. At a charge of 0, with one unpaired electron and 32% of the atoms' spin on one Sn and one Be, it has 2 Be at 2.40 to 2.48 Å and 2 As at 2.59 Å, where As had 2 Be at 2.27 Å and 2 As at 2.44 Å.", "At a charge of 0 a carrier has a wide orbital, which in so small a cell gains up to 0.14 eV too much by exchange with itself, so it may be bound that much less.", "The remaining notes are on the crystal's structure and ground state.", "At its size, the gap in r²SCAN is typically 20 to 40% too narrow, by our tests, and can be under half the real one."]}, "run_times": {"this_property": ["Our DFT code, r²SCAN single point (24 atoms, 18 k-points): 17 s on 4 vCPUs (AMD EPYC).", "Our DFT code, HSE06 single point with band energies, 2 runs (24 atoms, 45 k-points): 4.1 min (bands at 2 k-points) and 4.5 min (bands at 1 k-point) on 32 vCPUs (AMD EPYC).", "Our DFT code, r²SCAN single point with band energies (24 atoms, 45 k-points, bands at 4 k-points): 12 s on 16 vCPUs (AMD EPYC).", "Our DFT code, r²SCAN DFPT Γ-point phonons, permittivity and Born charges with their ground state (24 atoms, 100 k-points, further k-points of its own for the field's response): 5.8 min on 16 vCPUs (AMD EPYC).", "pydefect, finite-size charge corrections, 10 runs: 2 s each on 4 vCPUs, summing to 20 s.", "Its runs, timed or not, include those on the perfect crystal, and the semilocal search for the defect's structures."]}}